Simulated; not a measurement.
{"property": "capture of carriers at a defect's level", "host": "monoclinic ZrO₂", "formula": "ZrO2", "space_group": "P2_1/c", "defect": "S on a site of O", "symbol": "S_O", "level": "(+4/+3)", "lies_on": "site 2 of O's 2 kinds (3 Zr at a mean 2.09 Å in the crystal)", "series": ["Capture at the levels of S_O in monoclinic ZrO₂", "Capture at the (+4/+3) level of S_O in monoclinic ZrO₂, alone and with a neighbouring defect", "Capture at the (+4/+3) level of defects on a site of O in monoclinic ZrO₂", "Capture at the (+4/+3) level of S on an anion's site, in several hosts"], "method": "Every value is calculated by DFT, and not measured, in our plane-wave PAW DFT code. Each is under its method's name: the screened hybrid HSE06; DD-r²SCAN, which is r²SCAN with a share of 1/ε∞ = 0.206 of unscreened exact exchange; the middle-range hybrid HISS; or plain r²SCAN, whose gap is too narrow. The cell has 144 sites, on r²SCAN's lattice, with one mean-value k-point and smooth cutoffs centred on 510 eV (HSE06 and HISS) and 540 eV (DD-r²SCAN and r²SCAN). Each charge's start came from a search of many sites, shapes and spins in r²SCAN and HSE06. HSE06 relaxed those starts. To find two states that a downhill path joins, one charge's structure is then given the other charge and relaxed. Each method relaxed both states at those spins, and followed each along the line through the minima, with closed shells kept unpolarised. Lower electronic states were searched for at both minima's structures, and not at the other points. The points take a looser SCF tolerance than the default, which moved a test's energy by under 0.2 meV. Where the carrier leaves its orbital on the defect, the difference of the two curves is extended as a straight line. Levels have Kumagai and Oba's correction (Phys. Rev. B 89, 195205), and count from that method's own band edges. The ions beyond the cell are added, as a second vibration that a point charge displaces, to the relaxation energies, Huang–Rhys factors, light, barriers and cross-sections. Cross-sections follow Alkauskas, Yan and Van de Walle (Phys. Rev. B 90, 075202), on each method's anharmonic curves. All take HSE06's electron–phonon coupling with the bands within 26 meV of the edge, uncorrected for the cell's charge, and a point charge's Sommerfeld factor at HSE06's harmonic mean mass. That analysis is by our own code. There is no spin–orbit coupling, dispersion term, vibrational entropy or narrowing of the gap by vibrations.", "lab_check": {"result": "This kind missed most of the marks that were set before it was compared with measurements. Only its levels passed. The figures are HSE06's, mostly for Si, Ge and GaN, and no gate oxide or silicon nitride was checked.", "levels": "Passed in HSE06 and DD-r²SCAN, and missed in the other two. 55 of 57 were found, and missed by 0.13 eV on average (10% of the gap), and by up to 0.67. DD-r²SCAN's missed by 0.13, HISS's by 0.18 and r²SCAN's by 0.28. Differences within a host missed by 0.14 eV, which is 90% of their mean size, though those over 0.2 eV had the right sign in 93% of pairs. The only three in oxides (Ga₂O₃ and ZnO) were all about 0.4 eV too shallow (34 to 71% of their depth). HSE06's gaps of GaN and AlN are 8% too narrow, and the other hybrids' 5 to 16% too wide. Oxides' gaps may be further off.", "relaxation_energies": "Missed. 20 were too large by 0.17 eV on average (53% of the measured mean), as an offset and not a factor, and the other hybrids' were larger still. In GaN about 0.07 eV of that comes from how the measured ones are defined. Changes within a host were good to 28%, and those over 0.1 eV had the right sign in 96% of pairs. Ten phonon energies were 37% too low, largely as they leave out the ions beyond the cell.", "light": "Missed. All 16 energies were too low, by 0.45 eV on average (17%; DD-r²SCAN's missed by 12% and HISS's by 11%) and by up to 1.3 in ZnO, though changes over 0.2 eV within a host all had the right sign. Ten widths in GaN were within 11% on average, but their order was unreliable.", "cross_sections": "Missed badly. 30 of 44 got a value. The 16 that release under three times their relaxation energy were off by a median factor of 10, and by up to 10⁵. The other 14 were off by a median factor of about 6,000, and by up to 10¹⁰ or more, nearly all too low, as were all 7 at attractive centres.", "barriers": "Missed. The cross-sections' own had a value for only 11, which missed by 0.02 eV on average, or as much as their size. Of the 16 classical barriers on the curves, 8 were under 0.1 eV, and the rest were 0.12 to 2.3 eV. So a high barrier or a small cross-section here doesn't show that the real capture is slow."}, "known_error": "A random sample, of 69 levels of 25 defects, was repeated in HSE06 in a cell about twice as large, at one k-point. In gaps over 2 eV the levels moved by 0.3% of the gap on average, the relaxation energies by 1.5% of their mean and the barriers by 5% of theirs. In narrower gaps those were 1.3%, 7% and 27%, the last mostly in a few cases. Cross-sections typically moved under twofold, but at worst by over 10⁵ (in Ge). By the later, fuller set of those repeats, about one in nine distances between the minima, and one in seven Huang–Rhys factors, moved by 10% or more. Searching 26 crossings in all coordinates changed their barriers by about 20% of their mean, and lowered 5 by over 0.1 eV. In a small cell, VASP's HSE06 repeated 172 sums of the two relaxation energies to 0.3% of their mean in the wider gaps, and to 0.5% in the narrower. In one more it ended in another electronic state, and was 55% higher. A barrier that rests on an extended curve is rough. Searching 47 defects again, with three times the random moves, found a state that was over 0.1 eV lower at 5 of their 154 stable charges (3%), all in oxides.", "definitions": "Q is the mass-weighted distance along the straight line from the higher charge's minimum (x = 0) to the lower's (x = 1). A charge's relaxation energy is its energy at the other's structure above its own minimum. Its phonon energy is from the cell's curvature along Q about that minimum, and its Huang–Rhys factor counts the phonons in its relaxation. A barrier on the curves is the least classical energy at which the two states meet, with the carrier at its band's edge. Tunnelling or a crossing off the line can make a real activation energy far lower, and a repulsive centre's field adds to it. Marcus's is (released − λ)²/4λ, for the mean relaxation energy λ, where the two are within twofold. A capture is inverted if it releases more than the final charge's relaxation energy. Light's energies are vertical ones, between the level and that band's edge. They're given where they lie in the gap and both charges keep the carrier on the defect, and don't show that it glows. A width is at half height, for a Gaussian. It takes one vibration along the line for all those in the cell, and so is narrower than they would give wherever soft and stiff ones both take part. A cross-section is for direct capture by many phonons alone, into one final structure, and is the coefficient over √(3kT/m), with the density-of-states mass. It leaves out capture through excited or hydrogen-like states, other vibrations, Auger capture and light, so a real one can be far larger. The carrier is taken to be in its band, though many oxides trap holes by themselves. A host's atom between the sites, with an empty site beside it, has sometimes just swung aside by about 1 Å, with its bonds whole. A small v is a vacancy.", "notes_with_values_in_HSE06_unless_they_name_another_method": ["In this host HSE06 traps a hole with no defect, about 0.18 eV from its band's edge. So a defect binds one only by as much as its level is deeper than that.", "Some of these results are doubtful; see the notes after them."], "band_gap_eV": {"HSE06": 5.29, "DD-r²SCAN": 6.01, "HISS": 6.14, "r²SCAN": 4.15}, "level_above_valence_band_eV": {"HSE06": 2.36, "DD-r²SCAN": 2.62, "HISS": 2.98, "r²SCAN": 1.33}, "distance_between_the_minima_u½Å": {"HSE06": 4.91, "DD-r²SCAN": 5.03, "HISS": 4.91, "r²SCAN": 4.97}, "longest_move_of_an_atom_Å": {"HSE06": 0.6, "DD-r²SCAN": 0.62, "HISS": 0.61, "r²SCAN": 0.62}, "part_of_each_relaxation_energy_from_ions_beyond_the_cell_eV": 0.27, "states": [{"charge": 4, "net_spin_μB": 0, "structure_in_HSE06": "One S lies between the sites, with 2 O at 1.59 to 1.63 Å and 3 Zr at 2.53 to 2.94 Å. A 3-fold site of O is empty, 1.99 Å from the S.", "relaxation_energy_eV": {"HSE06": 2.75, "DD-r²SCAN": 2.81, "HISS": 3.27, "r²SCAN": 2.12}, "phonon_energy_meV": {"HSE06": 68, "DD-r²SCAN": 69, "HISS": 73, "r²SCAN": 65}, "Huang_Rhys_factor": {"HSE06": 40.0, "DD-r²SCAN": 40.0, "HISS": 44.0, "r²SCAN": 32.0}}, {"charge": 3, "net_spin_μB": 1, "structure_in_HSE06": "One S lies between the sites, with 1 O at 1.63 Å and 4 Zr at 2.52 to 3.09 Å. A 3-fold site of O is empty, 1.60 Å from the S.", "relaxation_energy_eV": {"HSE06": 1.66, "DD-r²SCAN": 1.79, "HISS": 1.79, "r²SCAN": 1.74}, "phonon_energy_meV": {"HSE06": 23, "DD-r²SCAN": 24, "HISS": 25, "r²SCAN": 24}, "Huang_Rhys_factor": {"HSE06": 63.0, "DD-r²SCAN": 66.0, "HISS": 65.0, "r²SCAN": 64.0}}], "electron_capture": {"reaction": "S_O(+4) + e⁻ → S_O(+3)", "centre": "attractive", "energy_released_eV": {"HSE06": 2.93, "DD-r²SCAN": 3.39, "HISS": 3.15, "r²SCAN": 2.82}, "Marcus's_barrier_eV": {"HSE06": 0.06, "DD-r²SCAN": 0.13, "HISS": 0.04, "r²SCAN": 0.1}, "emitted_light_eV": {"HSE06": 1.27, "DD-r²SCAN": 1.6, "HISS": 1.36, "r²SCAN": 1.08}, "its_width_at_0_K_eV": {"HSE06": 0.45, "DD-r²SCAN": 0.46, "HISS": 0.45, "r²SCAN": 0.45}, "doubts_on_the_cross_section": "With the coupling at S_O(+4) instead, HSE06 gives 2e-20 cm². An attractive centre often captures much faster through its hydrogen-like states.", "direct_multiphonon_cross_section_at_300_K_cm²": {"HSE06": 1.8e-17, "DD-r²SCAN": 4.9e-20, "HISS": 3.8e-18, "r²SCAN": 4.2e-16}, "its_range_among_the_hybrids_in_decades": 2.6, "in_HSE06": {"coupling_eV_per_u½Å": 0.045, "coupling_taken_at": "S_O(+3)", "Sommerfeld_factor_at_300_K": 39.0, "coefficient_at_300_K_cm³_per_s": 1.2e-10, "cross_section_cm²": {"150 K": 2.3e-17, "450 K": 2.9e-17}, "its_activation_energy_near_300_K_eV": 0.01}}, "hole_capture": {"reaction": "S_O(+3) + h⁺ → S_O(+4)", "centre": "repulsive", "energy_released_eV": {"HSE06": 2.36, "DD-r²SCAN": 2.62, "HISS": 2.98, "r²SCAN": 1.33}, "barrier_on_the_curves_eV": {"HSE06": 0.04, "DD-r²SCAN": 0.01, "HISS": 0.02}, "Marcus's_barrier_eV": {"HSE06": 0.0, "DD-r²SCAN": 0.01, "HISS": 0.02, "r²SCAN": 0.05}, "absorbed_light_that_frees_the_carrier_eV": {"HSE06": 4.02, "DD-r²SCAN": 4.41, "HISS": 4.78, "r²SCAN": 3.08}, "doubts_on_the_cross_section": "With the coupling at S_O(+3) instead, HSE06 gives under 1e-24 cm². A point charge overstates the repulsion of so heavy or weakly screened a carrier.", "direct_multiphonon_cross_section_at_300_K_cm²": {"HSE06": 3.3e-22, "DD-r²SCAN": 1.1e-21, "HISS": 6.4e-22, "r²SCAN": "under 1e-24"}, "its_range_among_the_hybrids_in_decades": 0.5, "in_HSE06": {"coupling_eV_per_u½Å": 0.0053, "coupling_taken_at": "S_O(+4)", "Sommerfeld_factor_at_300_K": 4.4e-07, "coefficient_at_300_K_cm³_per_s": 2.1e-15, "cross_section_cm²": {"150 K": 3.2e-24, "450 K": 2.9e-21}, "its_activation_energy_near_300_K_eV": 0.15}}, "agreement_between_methods": {"the_level_lies": {"in the gap's lower half": "HSE06, DD-r²SCAN, HISS and r²SCAN"}, "the_lower_barrier_on_the_curves_is": {"the hole's": "HSE06, DD-r²SCAN, HISS and r²SCAN"}, "the_electron's_capture_is": {"inverted": "HSE06, DD-r²SCAN, HISS and r²SCAN"}, "the_hole's_capture_is": {"not inverted": "HSE06, DD-r²SCAN, HISS and r²SCAN"}, "range_of_λ_among_the_hybrids_as_percent_of_its_mean": 14}, "atoms_in_HSE06": {"orbital_that_takes_the_carrier": "By Löwdin's projections at x = 0.5 and one k-point, which can make like atoms differ, it has 42% on S1 (mostly p) and 23% on O1 (mostly p), and 1% on the half of the atoms that is furthest from the defect.", "bonds_and_near_distances_that_change_most_Å_from_+4_to_+3": ["O1–S1 1.594 → 2.532", "Zr1–S1 3.452 → 2.986", "Zr6–S1 3.444 → 3.780", "Zr5–O1 2.462 → 2.173", "Zr2–S1 3.310 → 3.095", "Zr5–S1 2.941 → 3.155"], "columns": "atom | place at x = 0, in Å from the defect's middle | move to x = 1, in Å | moments at x = 0 and 1, in μB | Bader charges likewise", "nearest_atoms": ["S1 | -0.28 -0.92 0.26 | -0.08 0.43 -0.12 | 0.00 0.48 | 1.18 0.42", "O1 | -0.40 -2.20 1.21 | -0.34 -0.44 0.22 | 0.00 0.09 | -1.33 -1.29", "O2 | -0.20 -1.74 -1.15 | -0.02 0.17 0.09 | 0.00 0.10 | -1.32 -1.29", "O3 | -0.19 0.11 2.32 | 0.03 -0.01 -0.04 | 0.00 0.12 | -1.31 -1.26", "Zr1 | -1.68 2.12 -0.57 | 0.03 -0.01 0.00 | 0.00 0.04 | 2.69 2.67", "Zr2 | 1.11 1.68 1.77 | 0.03 0.02 -0.02 | 0.00 0.01 | 2.71 2.71", "O4 | 2.45 0.51 0.58 | 0.05 0.01 0.01 | 0.00 0.00 | -1.40 -1.40", "O5 | -0.65 2.57 1.20 | 0.01 0.02 0.02 | 0.00 0.01 | -1.35 -1.35", "Zr3 | 1.83 -0.68 -1.11 | 0.00 0.03 0.02 | 0.00 0.02 | 2.62 2.63", "O6 | 0.66 0.21 -2.56 | 0.04 -0.03 -0.09 | 0.00 0.01 | -1.35 -1.35", "Zr4 | -2.05 -0.91 2.18 | 0.09 -0.13 -0.07 | 0.00 0.01 | 2.70 2.71", "O7 | -0.24 3.37 -1.31 | 0.00 0.02 0.00 | 0.00 0.00 | -1.34 -1.34", "Zr5 | -1.57 -3.43 -0.57 | 0.03 0.08 0.10 | 0.00 0.01 | 2.73 2.74", "Zr6 | 1.18 -3.71 1.66 | -0.14 0.05 0.00 | 0.00 0.00 | 2.73 2.74"]}, "curves_in_HSE06": {"columns": "x | Q in u½Å | the cell's energy in eV above its own minimum, of S_O(+4) | of S_O(+3). Brackets mark a point that the curve leaves out, as one charge's electrons are changing their state there or before it, and a dash one that wasn't obtained.", "points": ["-0.34 | -1.67 | 2.664 | 4.714", "-0.27 | -1.33 | 1.451 | 3.417", "-0.19 | -0.95 | 0.630 | 2.479", "-0.14 | -0.66 | 0.277 | 2.019", "0.00 | 0.00 | 0.000 | 1.392", "0.17 | 0.82 | 0.246 | 0.960", "0.33 | 1.64 | 0.752 | 0.600", "0.50 | 2.46 | 1.308 | 0.314", "0.67 | 3.27 | 1.799 | 0.133", "0.83 | 4.09 | 2.183 | 0.036", "1.00 | 4.91 | 2.479 | 0.000", "1.34 | 6.59 | 3.050 | 0.232", "1.53 | 7.54 | 3.510 | 0.619", "1.78 | 8.74 | 4.357 | 1.408", "2.03 | 9.99 | (5.614) | 2.613"]}, "host_crystal": {"primitive_cell_Å": ["5.1534 0.0000 -0.0098", "0.0000 5.2249 0.0000", "-0.8617 0.0000 5.2606"], "supercell_matrix": [[-1, -2, -1], [1, -2, 1], [-2, 1, 1]], "nearest_image_Å": 12.5, "means_over_directions_in_r²SCAN": {"optical_permittivity": 4.86, "static_permittivity": 20.1, "mean_longitudinal_optical_phonon_meV": 87}, "masses_of_one_band_and_valley_in_HSE06": {"electron": {"density_of_states": 3.1, "harmonic_mean": 1.4}, "hole": {"density_of_states": 3.3, "harmonic_mean": 2.6}}}, "notes_on_the_results": {"notes_with_values_in_HSE06_unless_they_name_another_method": ["In S_O(+4), S has left its site.", "S_O(+4) is never the lowest charge (a negative U), by at least 0.25 eV: +6 and +2 are equal at 1.83 eV from the valence band's edge.", "At the other charge's structure S_O(+4) has a lower electronic state than the one whose values are given: by 0.07 eV in DD-r²SCAN (net spin 0 μB) and 0.10 eV in HISS (net spin 0 μB).", "In S_O(+3), S has left its site.", "S_O(+3) is never the lowest charge (a negative U), by at least 0.78 eV: +6 and +2 are equal at 1.83 eV from the valence band's edge.", "In HSE06, DD-r²SCAN, HISS and r²SCAN the carrier moves to other atoms on the way to the conduction band, and the curves follow it. Its first orbital might give a lower barrier.", "In HSE06, DD-r²SCAN, HISS and r²SCAN an atom moves by over 0.6 Å, so one straight vibration describes the change only roughly."]}, "run_times": ["HSE06 relaxation and search for lower electronic states in our DFT code, 3 runs (144 atoms): 21 to 35 s each on one H200.", "HSE06 in our DFT code: both charges' relaxations, the points of both curves, and the searches for lower electronic states (144 atoms): 190 s on one H200.", "HSE06 relaxation of the perfect supercell, and band edges in the primitive cell, in our DFT code (144 atoms): 16 s on one H200.", "HSE06 electron–phonon couplings with the band edges in our DFT code (144 atoms): 112 s on one H200.", "DD-r²SCAN in our DFT code: both charges' relaxations, the points of both curves, and the searches for lower electronic states (144 atoms): 232 s on one H200.", "DD-r²SCAN relaxation of the perfect supercell, and band edges in the primitive cell, in our DFT code (144 atoms): 24 s on one H200.", "HISS in our DFT code: both charges' relaxations, the points of both curves, and the searches for lower electronic states (144 atoms): 245 s on one H200.", "HISS relaxation of the perfect supercell, and band edges in the primitive cell, in our DFT code (144 atoms): 33 s on one H200.", "r²SCAN in our DFT code: both charges' relaxations, the points of both curves, and the searches for lower electronic states (144 atoms): 1,509 s on 32 vCPUs (Intel Xeon).", "r²SCAN relaxation of the perfect supercell, and band edges in the primitive cell, in our DFT code (144 atoms): 12 s on 32 vCPUs (AMD EPYC)."]}